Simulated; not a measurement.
{"formula": "InRuF6", "space_group": "R-3", "property": "refractive index and optical absorption", "method": {"name": "r²SCAN by independent particles, moved to HSE06's gap, without excitons, local fields, phonons or spin–orbit coupling", "program": "dft", "known_error": "We have no test on magnets, and in our tests on 54 other crystals with direct gaps over 1.2 eV, it missed the refractive index measured below the gap by 3% on average."}, "notes": ["Spin–orbit coupling, which is left out, may change the gap and this spectrum.", "The onsets share the error of HSE06's gap. In our one test on a magnet of a 4d or 5d metal HSE06's gap was about 2 eV wider than the measured one, and in 44 magnetic insulators of 3d metals it missed by 0.7 eV on average.", "The remaining notes are on the crystal's structure and ground state.", "r²SCAN can choose the wrong magnetic order, or give one to a crystal that really has none."], "caution": "Some of these results are doubtful; see the notes after them.", "values": {"refractive_index_at_long_wavelengths": 1.62, "electronic_permittivity": 2.62, "refractive_index_at_589_nm": 1.64, "refractive_index_at_589_nm_by_polarisation": {"across c": 1.64, "along c": 1.65}, "birefringence_at_long_wavelengths": 0.008, "birefringence_at_589_nm": 0.011, "abbe_number": 28, "onset_of_direct_absorption_at_1_per_μm_eV": 2.82, "onset_above_band_gap_eV": 0.06, "onset_of_direct_absorption_at_10_per_μm_eV": 4.33, "direct_absorption_at_589_nm_per_μm": 0, "efficiency_of_an_ideal_solar_cell_0.5_μm_thick_by_direct_absorption_percent": 2.7}, "structure": {"cell": {"a": 5.125, "c": 14.162}, "sites": [["In", "3a", 0, 0, 0], ["Ru", "3b", 0, 0, 0.5], ["F", "18f", 0.0106, 0.3561, 0.2488]], "relaxed_in": "r²SCAN", "starting_structure": "a calculated one from the Alexandria database"}, "ground_state": {"method": "r²SCAN", "program": "dft", "energy_above_hull_meV_per_atom": 28, "magnetic_order": "ferromagnetic", "kind_of_order_is_decided_in_this_method": false}, "notes_on_the_results": {"notes": ["Every transition is moved up by 1.91 eV, which makes the least direct gap 2.79 eV, as in HSE06. The band gap in HSE06 is 2.76 eV, and without phonons nothing is absorbed between the two.", "The transition across r²SCAN's least direct gap, at Γ, is forbidden or nearly so: its Kane energy 2|p|²/m is under 0.01 eV. No transition at that point up to 3.0 eV higher has a mean Kane energy of 1 eV.", "The polarisations' onsets lie close together: their spread, from where one reaches 1 per μm to where all do, is 0.07 eV.", "Up to 10 eV, the mean ε₂, smoothed, has peaks of 0.94 at 4.5 eV and 1.3 at 7.3 eV.", "Sunlight (AM1.5G) offers 3.4 mA/cm² above the band gap of 2.76 eV, of which a film 500 nm thick on a mirror, with no reflection at its front, absorbs 1.2. With only the radiative loss of a perfect absorber with that gap, a film's efficiency would be 2.7%. That is as uncertain as the absorption near the edge.", "The shift exceeds the gap that it corrects, so the strength of the absorption near the edge is uncertain. Where that absorption is strong, the index is uncertain too, even at long wavelengths. In a magnet one shift for all transitions is crude, and those within an ion's own shell, which colour many such crystals, are missing.", "The remaining notes are on the crystal's structure and ground state.", "The magnetic order is undecided, since the lowest states are too close to rank with confidence.", "Without a U, the gap in r²SCAN of a compound with moments on an open d shell can be several times too narrow.", "The ground state leaves out spin–orbit coupling, which is strong on Ru, and can change or remove the moments, and with them the order and any gap."]}, "run_times": {"this_property": ["HSE06 single point (8 atoms, 4×4×4 k-mesh, spin-polarised): 12 s on 16 vCPUs (AMD EPYC).", "r²SCAN single point with independent-particle optics, 2 runs (8 atoms, 8×8×8 k-mesh, spin-polarised): 19 s (1 k-point for the optics, 16 empty bands) and 1.8 min (29 empty bands) on 16 vCPUs (AMD EPYC).", "Together these used 37 vCPU-minutes."]}}